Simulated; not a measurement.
{"formula": "Hf4CoP", "space_group": "P4/mcc", "property": "orbital make-up of the electronic states", "method": {"name": "r²SCAN, with Löwdin's projections of the states", "program": "our DFT code", "known_error": "In our tests on 61 crystals, our DFT code and VASP agreed within 0.05 eV on a centre and 1 point on a share nine times in ten, but another choice of orbitals often changes a share by 10 to 60% of itself, and typically moves a centre by 0.1 eV, or by 0.3 for an early metal's d and 0.7 for a metal's p."}, "notes": ["Our DFT code projects the states on free atoms' orbitals, made orthogonal by Löwdin's method, and our own script averages over energy, so counts and shares are approximate.", "A shell's centre is the mean energy of the middle 80% of its filled states, over all its element's atoms, and its marks are the means around their 10% and 90% points. Its count includes its share of the bonds, so a formally empty shell has one too.", "Energies are from the Fermi level, and states are counted down to −12 eV, or −17 for Hf 5d and P 3p. A shell may have gaps between its marks, so its centre is a mean and needn't be a level. Weight in a distant band can pull a mark far out, and the centre too.", "Densities of states are of both spins, and are converged to about 5%, except beside narrow peaks and in dips. Those at the Fermi level are averaged over about 0.1 eV, so beside a steep edge they take in its tail.", "The rest of the states lies in shells that aren't named, such as most elements' outer s, or in no orbital, as between the atoms. Most metals' empty p shells aren't projected on, so their neighbours' counts and shares take in part of that weight.", "These states are calculated without spin–orbit coupling, which would split Hf 5d.", "The remaining notes are on the crystal's structure and ground state.", "r²SCAN puts the magnetic metals Cr, Fe and Co too low in energy beside many of their compounds, so one that has been made can seem unstable, most of all where that element is among its competing phases."], "structure": {"cell": {"a": 6.318, "c": 5.356}, "sites": [["Hf", "8m", 0.1577, 0.3296, 0], ["Co", "2a", 0, 0, 0.25], ["P", "2c", 0.5, 0.5, 0.25]], "relaxed_in": "r²SCAN", "starting_structure": "a calculated one from the Materials Project"}, "values": {"filled_shells": {"Hf 5d": {"electrons_per_atom": 3.1, "centre_eV": -1.91, "lower_mark_eV": -4.9, "upper_mark_eV": -0.3}, "Co 3d": {"electrons_per_atom": 7.9, "centre_eV": -1.92, "lower_mark_eV": -2.9, "upper_mark_eV": -0.7}, "P 3p": {"electrons_per_atom": 3.6, "centre_eV": -4.44, "lower_mark_eV": -7.1, "upper_mark_eV": -1.8}}, "states_at_the_fermi_level_per_eV_per_atom": 0.86, "mean_states_per_eV_per_atom_in_ranges_from_the_fermi_level": {"−1.5 to 0 eV": 1.03, "−0.3 to 0 eV": 1.04, "0 to 0.3 eV": 0.66, "0 to 1.5 eV": 0.74}, "shares_at_the_fermi_level_percent": {"Hf 5d": 72, "Co 3d": 13, "P 3p": 2, "the rest": 12}, "states_at_the_fermi_level_per_eV_per_atom_of_its_element": {"Hf 5d": 0.94, "Co 3d": 0.67, "P 3p": 0.13}}, "ground_state": {"method": "r²SCAN", "program": "our DFT code", "energy_above_hull_meV_per_atom": 101, "magnetic_order": "none"}, "notes_on_the_results": {"notes": ["Within 1.5 eV of the Fermi level the density of states, per eV and atom and averaged over about 0.1 eV, is highest (1.12) at −1.25 eV. Within 1.5 eV of the Fermi level it is lowest (0.53) at +0.75 eV."]}, "run_times": {"this_property": ["Our DFT code, r²SCAN single point with density of states (12 atoms, 252 k-points, 1,452-point k-mesh for the density of states): 38 s on 16 vCPUs (AMD EPYC)."]}}